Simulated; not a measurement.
{"title": "The residual resistivity of W (bcc) with Mo on sites of W, 6.0 for each 100 of all its sites", "composition, at.%": {"W": 94.0, "Mo": 6.0}, "the perfect crystal": "W (bcc), Im-3m (229)", "series": ["The residual resistivity of W (bcc) with Mo on sites of W", "The residual resistivity of W (bcc) with defects, about 6 for each 100 of all the crystal's sites", "The residual resistivity of metals with Mo on sites of the host, about 6 for each 100 of all the crystal's sites"], "method": "The Kubo–Greenwood formula, summed by our own script on the levels and velocities of plane-wave PAW DFT in VASP 6.6.1, in r²SCAN, PBEsol and LDA, all on structures that PBEsol relaxed at 400 eV on 2×2×2 k-points. Each method has one self-consistent run on each cell, on 8 other inequivalent k-points, at 400 eV, with a Gaussian smearing of 0.1 eV and the PBE PAW datasets Mo and W. The runs have no spin, and no moments were tried. A periodic cell conducts perfectly by itself, so each one's conductivity, as a mean over directions, was summed with an added scattering rate η of 0.1 to 0.5 eV (a Lorentzian's half width), and fitted to 1/(ρ + aη) + cη. The result is the cells' mean ρ, and the extrapolation is our own. The atoms are at rest, so it leaves out phonons, as well as grain boundaries, surfaces, spin–orbit coupling and localisation beyond the cell.", "structures found by": "Three supercells of different shapes each had 200 W sites. In each, 12 random W atoms were replaced by Mo. Each cell was shaken and relaxed on the learned potential PET-MAD, and PBEsol then relaxed its atoms and its cell. The disorder is frozen in, and wasn't annealed. We didn't calculate whether the crystal would hold so much, or would hold it in this form, so a real film may instead have other defects, clusters or a second phase.", "our tests": "We compared about 680 of our results with about 3 defects for each 100 sites, in PBEsol, with the dilute limit by another method and program, which they needn't match exactly. In hosts with ample carriers, about 530 defects with no spin gave a median of 0.99 times that limit, with four fifths between 0.78 and 1.22 times, and all between 0.3 and 2.5. Another 70 weak scatterers, whose limit is under 5 µΩ·cm, gave 0.8 to 2.3 times, and 34 that were run with spin 0.2 to 1.9. In semimetals and other hosts with few carriers, 46 gave 0.1 to 3.3 times. That leaves out the cases that we call unresolved and ten whose guests lay in another place, and no larger amount was compared. The functionals share these errors, so their spread is no bound on them.", "lab check": "This method narrowly passed its lab check on crystals. r²SCAN (or PBEsol, for three with moments) was off by a factor of 1.32 on average, where our limit for passing is 1.35, against the measured residual resistivities of 21 crystals with 2 to 26% of vacancies or solutes. It gave 0.6 to 1.3 times the measured value, but 3.5 times for one nitride whose perfect crystal is unstable. It put in the right order all ten pairs that differ only in amount, and whose measured values differ by over 20%. None had interstitials or exchanged atoms, and none was of NiAl, TiN, Ru, Mo, Rh or Ir.", "doubts": ["The perfect crystal should give zero, but gives 0.11 µΩ·cm in r²SCAN, 0.13 µΩ·cm in PBEsol and 0.12 µΩ·cm in LDA, as the fit can take low transitions between a crystal's own bands for scattering. This value may be too high by about as much.", "Spin–orbit coupling, which these values lack, raised the resistivity of a lone defect of their sort by 134% in our other runs.", "Some of these results are doubtful; see the notes after them."], "the methods' range, as % of their mean": 7, "each element's rough share of the states at the Fermi level within the atoms' spheres, in r²SCAN, %": {"W": 93, "Mo": 7}, "the first cell": {"vectors, Å": [[-3.138, -6.279, -12.565], [3.138, -12.558, 6.282], [-14.149, -1.573, 4.72]], "atoms, Å": [["Mo", -4.72, -17.27, -4.71], ["Mo", -7.86, -17.27, 1.58], ["Mo", -1.57, -14.13, -1.57], ["Mo", 0.0, -12.56, 0.0], ["Mo", -9.43, -9.42, 0.01], ["Mo", -9.43, -6.28, 0.01], ["Mo", -9.44, -12.56, 6.29], ["Mo", -1.57, -4.71, -1.57], ["Mo", 0.0, -9.42, 3.14], ["Mo", -4.72, -7.85, 4.71], ["Mo", -1.57, -4.71, 1.57], ["Mo", -11.01, -4.71, 4.72], ["W", -9.43, -18.84, -3.14], ["W", -7.86, -17.27, -4.71], ["W", -6.29, -15.7, -6.28], ["W", -6.29, -18.84, -3.14], ["W", -3.15, -15.7, -6.28], ["W", -1.57, -14.13, -7.86], ["W", -1.57, -17.27, -4.71], ["W", -14.15, -14.13, -4.71], ["W", -12.57, -12.56, -6.28], ["W", -14.15, -17.27, -1.56], ["W", -12.58, -15.7, -3.14], ["W", -11.0, -14.13, -4.71], ["W", -9.43, -12.56, -6.28], ["W", -7.86, -10.99, -7.85], ["W", -6.28, -9.42, -9.42], ["W", -4.71, -7.85, -10.99], ["W", -12.58, -18.84, 0.01], ["W", -11.01, -17.27, -1.56], ["W", -9.43, -15.7, -3.14], ["W", -7.86, -14.13, -4.71], ["W", -6.29, -12.56, -6.28], ["W", -4.71, -10.99, -7.85], ["W", -3.14, -9.42, -9.43], ["W", -7.86, -17.27, -1.57], ["W", -6.29, -15.7, -3.14], ["W", -4.72, -14.13, -4.71], ["W", -3.14, -12.56, -6.28], ["W", -1.57, -10.99, -7.85], ["W", -4.72, -17.27, -1.56], ["W", -3.15, -15.7, -3.14], ["W", -1.57, -14.13, -4.71], ["W", 0.0, -15.7, -3.14], ["W", -15.72, -9.42, -6.28], ["W", -14.14, -7.85, -7.85], ["W", -14.15, -10.99, -4.7], ["W", -12.57, -9.42, -6.28], ["W", -11.0, -7.85, -7.85], ["W", -14.15, -14.13, -1.57], ["W", -12.57, -12.56, -3.13], ["W", -11.0, -10.99, -4.71], ["W", -9.43, -9.42, -6.28], ["W", -7.86, -7.85, -7.85], ["W", -6.29, -6.28, -9.42], ["W", -12.58, -15.7, 0.01], ["W", -11.0, -14.13, -1.56], ["W", -9.43, -12.56, -3.14], ["W", -7.86, -10.99, -4.71], ["W", -6.29, -9.42, -6.28], ["W", -4.71, -7.85, -7.85], ["W", -3.14, -6.28, -9.42], ["W", -11.01, -17.27, 1.58], ["W", -9.43, -15.7, 0.01], ["W", -7.86, -14.13, -1.56], ["W", -6.29, -12.56, -3.14], ["W", -4.71, -10.99, -4.71], ["W", -3.14, -9.42, -6.28], ["W", -1.57, -7.85, -7.85], ["W", -6.29, -15.7, 0.01], ["W", -4.72, -14.13, -1.57], ["W", -3.14, -12.56, -3.14], ["W", -1.57, -10.99, -4.71], ["W", -3.14, -15.7, 0.0], ["W", 0.0, -12.56, -3.14], ["W", 0.0, -15.7, 0.0], ["W", -14.15, -7.85, -4.71], ["W", -12.57, -6.28, -6.28], ["W", -14.15, -10.99, -1.56], ["W", -12.57, -9.42, -3.13], ["W", -11.0, -7.85, -4.71], ["W", -9.43, -6.28, -6.28], ["W", -12.58, -12.56, 0.01], ["W", -11.0, -10.99, -1.56], ["W", -9.43, -9.42, -3.14], ["W", -7.86, -7.85, -4.71], ["W", -6.29, -6.28, -6.28], ["W", -4.71, -4.71, -7.85], ["W", -12.58, -15.7, 3.15], ["W", -11.01, -14.13, 1.58], ["W", -9.43, -12.56, 0.0], ["W", -7.86, -10.99, -1.56], ["W", -6.29, -9.42, -3.14], ["W", -4.71, -7.85, -4.71], ["W", -3.14, -6.28, -6.28], ["W", -9.43, -15.7, 3.15], ["W", -7.86, -14.13, 1.58], ["W", -6.29, -12.56, 0.0], ["W", -4.72, -10.99, -1.57], ["W", -3.14, -9.42, -3.14], ["W", -1.57, -7.85, -4.71], ["W", -6.29, -15.7, 3.15], ["W", -4.72, -14.13, 1.57], ["W", -3.14, -12.56, 0.0], ["W", -1.57, -10.99, -1.57], ["W", -14.15, -10.99, 1.58], ["W", -1.57, -14.13, 1.57], ["W", 1.57, -14.13, 1.57], ["W", -15.72, -6.28, -3.13], ["W", -14.15, -7.85, -1.56], ["W", -12.57, -6.28, -3.14], ["W", -12.58, -9.42, 0.01], ["W", -11.0, -7.85, -1.56], ["W", -9.43, -6.28, -3.14], ["W", -7.86, -4.71, -4.71], ["W", -12.58, -12.56, 3.15], ["W", -11.0, -10.99, 1.58], ["W", -7.86, -7.85, -1.56], ["W", -6.29, -6.28, -3.14], ["W", -4.71, -4.71, -4.71], ["W", -11.0, -14.13, 4.72], ["W", -9.43, -12.56, 3.14], ["W", -7.86, -10.99, 1.57], ["W", -6.29, -9.42, 0.0], ["W", -4.71, -7.85, -1.57], ["W", -3.14, -6.28, -3.14], ["W", -1.57, -4.71, -4.71], ["W", -9.44, -15.7, 6.29], ["W", -7.86, -14.13, 4.72], ["W", -6.29, -12.56, 3.15], ["W", -4.72, -10.99, 1.57], ["W", -3.14, -9.42, 0.0], ["W", -1.57, -7.85, -1.57], ["W", -4.72, -14.13, 4.72], ["W", -3.15, -12.56, 3.14], ["W", -1.57, -10.99, 1.57], ["W", 0.0, -9.42, 0.0], ["W", -1.58, -14.13, 4.72], ["W", 0.0, -12.56, 3.14], ["W", 1.56, -10.99, 1.57], ["W", -14.15, -4.71, -1.56], ["W", -14.15, -7.85, 1.58], ["W", -12.58, -6.28, 0.01], ["W", -11.0, -4.71, -1.56], ["W", -12.58, -9.42, 3.15], ["W", -11.0, -7.85, 1.57], ["W", -7.86, -4.71, -1.57], ["W", -6.29, -3.14, -3.14], ["W", -11.01, -10.99, 4.72], ["W", -9.43, -9.42, 3.15], ["W", -7.86, -7.85, 1.57], ["W", -6.29, -6.28, 0.0], ["W", -4.72, -4.71, -1.57], ["W", -3.14, -3.14, -3.14], ["W", -11.01, -14.13, 7.86], ["W", -7.86, -10.99, 4.72], ["W", -6.29, -9.42, 3.15], ["W", -4.72, -7.85, 1.57], ["W", -3.14, -6.28, 0.0], ["W", -7.87, -14.13, 7.86], ["W", -6.29, -12.56, 6.29], ["W", -4.72, -10.99, 4.72], ["W", -3.15, -9.42, 3.14], ["W", -1.57, -7.85, 1.57], ["W", 0.0, -6.27, 0.0], ["W", -3.15, -12.56, 6.29], ["W", -1.58, -10.99, 4.71], ["W", -0.01, -12.56, 6.29], ["W", 1.57, -10.99, 4.71], ["W", -14.15, -4.71, 1.58], ["W", -12.57, -6.28, 3.15], ["W", -11.0, -4.71, 1.57], ["W", -9.43, -3.14, 0.0], ["W", -12.58, -9.42, 6.29], ["W", -11.01, -7.85, 4.72], ["W", -9.43, -6.28, 3.15], ["W", -7.86, -4.71, 1.58], ["W", -6.29, -3.14, 0.0], ["W", -11.01, -10.99, 7.86], ["W", -9.44, -9.42, 6.29], ["W", -7.87, -7.85, 4.72], ["W", -6.29, -6.28, 3.14], ["W", -4.72, -4.71, 1.57], ["W", -3.14, -3.14, 0.0], ["W", -1.57, -1.57, -1.57], ["W", -9.44, -12.56, 9.43], ["W", -7.87, -10.99, 7.86], ["W", -6.29, -9.42, 6.28], ["W", -3.14, -6.28, 3.14], ["W", 0.0, -3.14, 0.0], ["W", -1.57, -7.85, 4.71], ["W", 0.0, -6.28, 3.14], ["W", -12.58, -3.14, 3.15], ["W", -12.58, -6.28, 6.29], ["W", -9.44, -3.14, 3.15], ["W", -7.86, -1.57, 1.58], ["W", -7.86, -4.71, 4.72], ["W", -6.29, -3.14, 3.14], ["W", -4.72, -1.57, 1.57], ["W", 3.14, -12.56, 6.28]]}, "notes_on_the_results": {"doubts": ["In r²SCAN, PBEsol and LDA a higher range of η moves the value by over 20%."]}, "run_times": ["relaxations with the learned potential PET-MAD, and not DFT, 4 runs (200 atoms): 22 to 27 s each on 4 vCPUs (AMD EPYC).", "PBEsol relaxation, in VASP, 4 runs (200 atoms): 775 to 1,344 s each on 32 vCPUs (AMD EPYC).", "r²SCAN single point with optical matrix elements, in VASP, 6 runs (200 atoms): 2,029 to 3,136 s each on 32 vCPUs (AMD EPYC, Intel Xeon).", "PBEsol single point with optical matrix elements, in VASP, 6 runs (200 atoms): 1,047 to 1,815 s each on 32 vCPUs (AMD EPYC, Intel Xeon).", "LDA single point with optical matrix elements, in VASP, 6 runs (200 atoms): 1,051 to 1,754 s each on 32 vCPUs (AMD EPYC, Intel Xeon)."]}